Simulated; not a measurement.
{"formula": "BaPdCr2O8", "space_group": "P-3", "property": "magnetic ordering temperature, exchange couplings and magnons", "method": {"name": "r²SCAN fit to collinear orders' energies, with a classical Monte Carlo", "program": "The DFT code and UppASD 6.0.2", "known_error": "On insulators in our tests, it came within a quarter of the measured ordering temperature for 8 of 17, and was mostly too high."}, "notes": ["These values belong to the calculated collinear order, which may well not be the real one, and another order would have others.", "The couplings are from the energies of collinear orders, with the relaxed crystal held. 6 runs were made, in cells of up to 24 atoms. The k-meshes have 32 to 36 points.", "They are fitted to E = −Σ J e·e over pairs of unit vectors, so a positive J favours parallel spins. There are 3 couplings, out to 9.1 Å, which take in those of longer bonds. The fit has no separate term for 2 bonds within that reach, the shortest at 9.09 Å, so their couplings are either missing or taken in by others. They have as many terms as there are energies, so nothing tests the fit.", "The model leaves out anisotropy, which can hold a collinear order against a small gain.", "The Curie–Weiss temperature is much rougher than an ordering temperature, and can have the wrong sign where couplings compete.", "A coupling's neighbours are the number of such pairs that an atom of its first site has, on average.", "With the same couplings, quantum spins S would have mean-field and Curie–Weiss temperatures (S + 1)/S times as large as these classical ones.", "The remaining notes are on the crystal's structure and ground state.", "r²SCAN can choose the wrong magnetic order, or give one to a crystal that really has none."], "caution": "Some of these results are doubtful; see the notes after them.", "structure": {"cell": {"a": 5.247, "c": 7.489}, "sites": [["Ba", "1a", 0, 0, 0], ["Pd", "1b", 0, 0, 0.5], ["Cr", "2d", "1/3", "2/3", 0.2526], ["O", "2d", "1/3", "2/3", 0.0343], ["O", "6g", 0.0697, 0.3399, 0.3181]], "relaxed_in": "r²SCAN", "starting_structure": "a calculated one from the Alexandria database"}, "values": {"curie_temperature_K": null, "mean_field_temperature_K": 99, "curie_weiss_temperature_K": 98, "model_keeps_the_order": false, "magnon_bandwidth_meV": null, "mean_spins_with_what_they_induce_μB": {"Pd": 2.0}, "chief_couplings": [{"pair": "Pd–Pd", "distance_Å": 5.25, "neighbours": 6, "J_meV": 4.23}, {"pair": "Pd–Pd", "distance_Å": 7.49, "neighbours": 2, "J_meV": -0.06}, {"pair": "Pd–Pd", "distance_Å": 9.14, "neighbours": 6, "J_meV": 0.0}]}, "ground_state": {"method": "r²SCAN", "program": "dft", "energy_above_hull_meV_per_atom": 40, "magnetic_order": "ferromagnetic", "kind_of_order_is_decided_in_this_method": false}, "notes_on_the_results": {"notes": ["All of one atom's couplings add up to: Pd +25.2 meV.", "Cooled in UppASD, the model ends in another collinear order, 0.12 meV per spin below this order. That gain is 0.9% of the cooled state's energy. In that state the Pd–Pd pairs at 7.49 Å that are parallel in this order have a mean cosine of −1.00, and the Pd–Pd pairs at 9.14 Å that are parallel in this order have a mean cosine of −1.00.", "In a classical Monte Carlo (UppASD) the cooled state orders at 53 K, against 99 K in mean field. Since that state isn't the collinear order that was calculated, only the mean-field figure, which is nearly the same for both, is given as a value. In one direction its order has next to no stiffness, since its layers or chains are hardly coupled or since couplings cancel, and a lone layer or chain of such spins never quite orders. So the Monte Carlo's figure is only an estimate: the temperature at which the order spreads across the finite sample that was simulated, or across one of its layers. Whether and where the real crystal orders would depend on its anisotropy and on quantum fluctuations, which are left out.", "The remaining notes are on the crystal's structure and ground state.", "The magnetic order is undecided, since the lowest states are too close to rank with confidence.", "The gap depends on the order: in r²SCAN and on the same k-points, another state, with opposed spins and no net moment, has a gap that is 0.06 eV wider.", "Without a U, the gap in r²SCAN of a compound with moments on an open d shell can be several times too narrow."]}, "run_times": {"this_property": ["r²SCAN single point, 4 runs (24 atoms, spin-polarised): from 13 s (32 k-points) to 16 s (36 k-points) on 16 vCPUs (AMD EPYC), summing to 56 s.", "r²SCAN single point, 2 runs (24 atoms, 36 k-points, spin-polarised): 21 to 28 s each on 4 vCPUs (AMD EPYC).", "UppASD, classical Heisenberg Monte Carlo temperature scan with the model's ground state (1 spin and 7 couplings per cell, supercells of some thousands of spins): 33 s on 16 vCPUs (Intel Xeon).", "Together these used 27 vCPU-minutes."]}}